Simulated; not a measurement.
{"formula": "SrHfGeO5", "space_group": "C2/c", "property": "refractive index and optical absorption", "method": {"name": "r²SCAN by independent particles, moved to HSE06's gap, without excitons, local fields, phonons or spin–orbit coupling", "program": "dft", "known_error": "In our tests on 54 crystals with direct gaps over 1.2 eV, it missed the refractive index measured below the gap by 3% on average, while Abbe numbers were about a quarter too high, and absorption near the edge was often only half the measured."}, "notes": ["The remaining notes are on the crystal's structure and ground state.", "The gap in r²SCAN is typically 20 to 30% too narrow, by our tests."], "values": {"refractive_index_at_long_wavelengths": 1.82, "electronic_permittivity": 3.32, "refractive_index_at_589_nm": 1.85, "refractive_index_at_589_nm_by_polarisation": {"nearly perpendicular to the bc plane": 1.81, "along b": 1.85, "at 6° from c": 1.88}, "birefringence_at_long_wavelengths": 0.059, "birefringence_at_589_nm": 0.064, "abbe_number": 49, "onset_of_direct_absorption_at_1_per_μm_eV": 5.81, "onset_above_band_gap_eV": 0.34, "onset_of_direct_absorption_at_10_per_μm_eV": 6.77, "direct_absorption_at_589_nm_per_μm": 0, "efficiency_of_an_ideal_solar_cell_0.5_μm_thick_by_direct_absorption_percent": 0.0}, "structure": {"cell": {"a": 6.971, "b": 9.315, "c": 7.512, "beta": 113.49}, "sites": [["Sr", "4e", 0, 0.3304, 0.25], ["Hf", "4a", 0, 0, 0], ["Ge", "4e", 0, 0.6827, 0.25], ["O", "4e", 0, 0.074, 0.25], ["O", "8f", 0.1006, 0.2095, 0.6143], ["O", "8f", 0.1856, 0.4344, 0.9128]], "relaxed_in": "r²SCAN", "starting_structure": "a calculated one from the Alexandria database"}, "ground_state": {"method": "r²SCAN", "program": "dft", "energy_above_hull_meV_per_atom": 0, "magnetic_order": "none"}, "notes_on_the_results": {"notes": ["Every transition is moved up by 1.12 eV, which makes the least direct gap 5.47 eV, as in HSE06. That is also its band gap.", "The transition across r²SCAN's least direct gap, at Γ, is weak: its Kane energy 2|p|²/m is 0.58 eV, as a mean over polarisations. The first transition at that point whose mean Kane energy is 1 eV or more lies 0.34 eV higher.", "Direct absorption that is under 1 per μm, but can still matter in a thick piece, begins at the least direct gap of 5.47 eV.", "Some polarisation reaches 1 per μm at 5.62 eV, and at 5.87 eV all of them do, a spread of 0.25 eV. The first polarisation lies at 3° from c and the last at 25° from a, 44° apart.", "Up to 12 eV, the mean ε₂, smoothed, has a peak of 5.0 at 8.2 eV.", "The onsets share the error of HSE06's gap. In our tests on crystals other than halides to which it gave 4 to 6 eV, HSE06 missed 14 measured band gaps by 0.4 eV on average, nearly always too narrow, and 28 edges of absorption by as much, either way."]}, "run_times": {"this_property": ["HSE06 single point with band energies (16 atoms, 24 k-points, bands at 2 k-points): 13 s on 16 vCPUs (AMD EPYC).", "r²SCAN single point with independent-particle optics, 2 runs (16 atoms, 84 k-points): 31 s (1 k-point for the optics, 48 empty bands) and 7.6 min (69 empty bands) on 4 vCPUs (AMD EPYC).", "Together these used 36 vCPU-minutes."]}}